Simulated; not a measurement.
{"formula": "LaAlO3", "space_group": "I4/mcm", "property": "Seebeck coefficient against doping and temperature", "of": {"carriers": "electrons"}, "method": {"name": "Boltzmann equation at a constant relaxation time, on HSE06's bands with spin–orbit coupling, as our own script fitted them to its levels and r²SCAN's", "program": "The DFT code and BoltzTraP2 26.3.1", "known_error": "In our only tests with gaps over 1 eV in r²SCAN, on three oxides and TiCoSb, whose gaps reach 2.2 eV, it fell short of all 14 measured coefficients, typically by a third."}, "notes": ["BoltzTraP2 interpolated the bands from 205 k-points that symmetry leaves distinct, and misses further points near the edges by about 2 meV.", "Each mass is that of one parabolic band with as many electrons and the same conductivity or Seebeck coefficient.", "The values without an axis are for grains of all orientations side by side.", "While one sign of carrier conducts, the coefficient depends on how the relaxation time changes with energy, and not on its length. The second set of values has scattering in proportion to the density of states, which in doped crystals missed measurements by more, nearly always falling short, and sometimes had the wrong sign.", "The highest power factor is sought among the dopings of 10¹⁷ to 10²¹ per cm³ that give the coefficient the carriers' own sign, and leave the Fermi level within 0.5 eV of the gap.", "Doping only moves the Fermi level in the static crystal's bands, which is crude at 10²¹ per cm³. Phonon drag and polarons are left out, and whether the crystal can be so doped or so heated isn't calculated.", "The remaining notes are on the crystal's structure and ground state.", "A measured crystal that otherwise matches it is reported with a distortion to a lower symmetry, which the calculated one lacks.", "The gap in r²SCAN is typically 20 to 30% too narrow, by our tests."], "caution": "Some of these results are doubtful; see the notes after them.", "structure": {"cell": {"a": 5.353, "c": 7.608}, "sites": [["La", "4b", 0, 0.5, 0.25], ["Al", "4c", 0, 0, 0], ["O", "4a", 0, 0, 0.25], ["O", "8h", 0.225, 0.725, 0]], "relaxed_in": "r²SCAN", "starting_structure": "a calculated one from the Materials Project"}, "values": {"net_doping_per_cm3": [1e+18, 1e+19, 1e+20, 1e+21], "seebeck_coefficient_microvolt_per_K": {"300 K": [-400, -210, -65, null], "600 K": [-489, -294, -122, null], "900 K": [-543, -346, -163, null]}, "seebeck_coefficient_with_scattering_by_density_of_states_microvolt_per_K": {"300 K": [-349, -168, -39, null], "600 K": [-440, -247, -86, null], "900 K": [-492, -296, -120, null]}, "seebeck_coefficient_by_axis_microvolt_per_K": {"a": {"300 K": [-399, -209, -66, null], "600 K": [-489, -294, -124, null], "900 K": [-544, -348, -165, null]}, "c": {"300 K": [-402, -211, -65, null], "600 K": [-489, -294, -120, null], "900 K": [-540, -343, -158, null]}}, "conductivity_over_relaxation_time_1e18_per_ohm_m_s": {"300 K": [0.058, 0.58, 5.5, null], "600 K": [0.057, 0.56, 5.4, null], "900 K": [0.055, 0.55, 5.3, null]}, "conductivity_over_relaxation_time_by_axis_1e18_per_ohm_m_s": {"a": {"300 K": [0.056, 0.55, 5.2, null], "600 K": [0.054, 0.54, 5.2, null], "900 K": [0.053, 0.53, 5.2, null]}, "c": {"300 K": [0.062, 0.62, 6.0, null], "600 K": [0.061, 0.61, 5.9, null], "900 K": [0.059, 0.59, 5.7, null]}}, "fermi_level_above_the_conduction_band_bottom_eV": {"300 K": [-0.05, 0.02, 0.16, null], "600 K": [-0.16, -0.04, 0.14, null], "900 K": [-0.29, -0.11, 0.12, null]}, "conductivity_mass_in_electron_masses": {"300 K": [0.49, 0.49, 0.52, null], "600 K": [0.5, 0.5, 0.52, null], "900 K": [0.51, 0.51, 0.53, null]}, "seebeck_mass_in_electron_masses": {"300 K": [0.48, 0.48, 0.48, null], "600 K": [0.48, 0.48, 0.5, null], "900 K": [0.49, 0.49, 0.49, null]}, "highest_power_factor_over_relaxation_time_1e10_W_per_m_K2_s": {"300 K": 2.9, "600 K": 8.1, "900 K": 14}, "doping_at_that_power_factor_per_cm3": {"300 K": 3e+19, "600 K": 1e+20, "900 K": 1e+20}, "seebeck_coefficient_at_that_power_factor_microvolt_per_K": {"300 K": -141, "600 K": -118, "900 K": -139}, "gap_of_these_bands_eV": 4.95}, "ground_state": {"method": "r²SCAN", "program": "dft", "energy_above_hull_meV_per_atom": 0, "magnetic_order": "none"}, "notes_on_the_results": {"notes": ["The bands are r²SCAN's, corrected by a fit to HSE06's own levels at 46 k-points. Near the edges the fit misses a point that is left out of it by about 7 meV, on average.", "The bands have a gap of 4.95 eV, against a gap of 4.06 eV in r²SCAN with spin–orbit coupling. HSE06 places f bands only roughly, so these results would be unreliable if the narrow f bands of La lay near a band edge, which this calculation doesn't tell.", "Within 0.3 eV of their bottom, the conduction bands have minima at Γ (one valley).", "A null Seebeck coefficient at one doping is where the Fermi level would lie over 0.5 eV beyond the gap, which wasn't calculated."]}, "run_times": {"this_property": ["r²SCAN+SOC single point with band energies, 2 runs (10 atoms, 75 k-points): 7 s (bands at 40 k-points) and 15 s (bands at 178 k-points) on 16 vCPUs.", "r²SCAN+SOC single point with band energies, 3 runs (10 atoms, 75 k-points): from 7 s (bands at 12 k-points) to 9 s (bands at 3 k-points) on 4 vCPUs (AMD EPYC), summing to 24 s.", "Gaussian-process model of a hybrid's correction to the bands, 3 runs: 2 s each on 4 vCPUs, summing to 6 s.", "HSE06+SOC single point with band energies, 2 runs (10 atoms, 75 k-points, light settings): 38 s (bands at 15 k-points) and 42 s (bands at 19 k-points) on 16 vCPUs (AMD EPYC).", "BoltzTraP2, band interpolation and Boltzmann transport (10 atoms, 8 bands, 205 irreducible k-points): 7 s on 4 vCPUs (AMD EPYC).", "BoltzTraP2, band interpolation and search for valleys (10 atoms, 8 bands, 205 irreducible k-points): 4 s on 4 vCPUs (AMD EPYC).", "Together these used 30 vCPU-minutes."]}}